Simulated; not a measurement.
{"material": "amorphous SiO₂/largely crystalline HfO₂ with an oxide layer of 75% Ge and 25% Po", "family": "dipole layers between amorphous silica and largely crystalline hafnia", "design": {"dopant": "Po", "codopant": "Ge", "share": 75}, "added_cations_1e14_per_cm2": {"Ge": 5.44, "Po": 1.81}, "method": "Learned potentials made this structure. NEP89 quenched the two films, and PET-MAD relaxed them, and then, with every mass set to 25 u, melted the middle of the stack at 5000 K, held it at 3200 K for 4.5 ps, cooled it to 1400 K in 9 ps and then to 100 K, and relaxed it. r²SCAN at 500 eV (PAW, Γ point, dipole correction) then relaxed it for up to 12 steps, towards 0.12 eV/Å. Atoms tagged 0 stayed where the potentials put them, and those tagged 2 moved as one body. The undoped stacks' and crystalline oxides' values were calculated beforehand in the DFT code, with the same PAW files. A threshold shift is the vacuum step of a blank, which is the same stack with a layer of HfO₂, less this stack's.", "check_against_measurements": "This method missed its check: for six elements, differences between mean shifts were 0.32 V off, where 0.25 was allowed and predicting no change gives 0.44. That supports a large change's direction, and not its size. The other quantities are unchecked. No measured shift was compared for Ge. No measured shift was compared for Po.", "limits": "There is no silicon channel, gate metal or fixed charge, and the layer was put at the interface by hand. The potentials have no explicit long-range electrostatics. PET-MAD's energies favour large dipoles more than r²SCAN's do, so it probably exaggerates differences between layers. The slab's free faces can set its gap. The melt's height is fixed by an assumed volume for each oxide, which the added thickness mostly repeats.", "note": "This is one small glass. Its step scatters from glass to glass by 0.6 to 1.2 V, depending on the layer, so only the mean of many is a prediction. A state's shares are as the DFT code divides it among the atoms, and another division would give other shares.", "zero_of_the_shifts": "The blank only adds HfO₂ to HfO₂, which should shift nothing, yet its vacuum step lies 0.26 ± 0.05 V from that of the stack with no layer, for an unknown cause. So the zero of these shifts is unsure by about that much, and those from the blank were mostly more negative than the measured ones.", "threshold_shift_of_all_cells_V": {"mean": -0.609, "standard_error": 0.074, "cells": 126, "mean_from_the_stack_with_no_layer": -0.348}, "r2SCAN": {"vacuum_step_hafnia_less_silica_eV": -0.214, "slab_gap_eV": 2.743, "highest_filled_state_shares": {"O": 0.94, "Si": 0.0, "Hf": 0.06, "Ge": 0.0, "Po": 0.0}, "lowest_empty_state_shares": {"O": 0.48, "Si": 0.01, "Hf": 0.04, "Ge": 0.02, "Po": 0.45}, "threshold_shift_V": -1.279, "largest_force_left_eV_per_angstrom": 0.074, "dopants": {"Ge": {"effective_coordination_number": 4.14, "oxygen_bond_angstrom": 1.762, "share_of_its_oxygens_on_Si": 0.27, "share_of_its_oxygens_on_Hf": 0.5}, "Po": {"effective_coordination_number": 3.33, "oxygen_bond_angstrom": 2.052, "share_of_its_oxygens_on_Si": 0.14, "share_of_its_oxygens_on_Hf": 0.57}}, "Si_O_Si_bridges": 44, "oxygens_on_one_Si": 8, "O_O_bonds": 0}, "HSE06_on_that_structure": {"vacuum_step_hafnia_less_silica_eV": -0.254, "slab_gap_eV": 3.682}, "structure_from_the_learned_potentials": {"cell_angstrom": [10.5, 10.5, 29.0], "elements": "O Si Si O O Si Si O O Si O O Si O O O O O Si O O O O O O O O O Si O O Si O O O Si Si O O O Si O O O Si O O Si O O Si Si Si O Si O O O O Si O O Si Si Si O Si Si O O O O Hf Hf O Hf Hf O O O Hf Hf O O O O O O O O O O Hf O O O Hf Hf Hf O O O O O O Hf O Hf O O O O O O O O O Hf Hf Hf O O O Hf O O O Hf O O Hf Hf Hf O O Hf O O Hf O O Hf O Hf O Ge O O Po O Ge O Ge Ge O Ge O Ge O O O O O O O Po O O", "tags": "100010111110100100110000101010101110111100001000010111000110101000100110121112112212122212122221121221112221121211222221211111121211212222111122111111111111111111111111", "positions_angstrom": [[10.27, 10.487, 9.939], [2.773, 7.508, 5.993], [5.548, 6.995, 6.797], [3.584, 1.217, 7.738], [2.474, 1.498, 10.094], [3.217, 6.475, 8.503], [9.789, 5.595, 10.572], [1.902, 2.876, 12.214], [4.454, 10.337, 9.915], [4.763, 10.238, 11.506], [7.59, 2.683, 9.07], [2.497, 7.604, 7.592], [2.263, 1.391, 11.698], [8.548, 8.969, 5.835], [0.393, 4.509, 6.571], [10.153, 8.726, 12.102], [6.854, 7.806, 7.309], [10.115, 5.268, 8.934], [3.874, 1.24, 9.304], [4.767, 8.707, 11.942], [9.142, 8.653, 8.405], [6.147, 5.694, 6.035], [2.276, 0.732, 5.605], [8.913, 0.657, 7.372], [0.76, 6.02, 11.121], [10.33, 0.14, 5.227], [1.056, 0.434, 12.149], [8.212, 4.478, 7.278], [10.233, 10.239, 11.559], [4.796, 1.503, 5.455], [9.328, 4.216, 11.264], [2.027, 4.667, 6.525], [3.023, 6.716, 10.054], [7.83, 8.505, 13.438], [4.974, 2.324, 9.789], [0.05, 9.358, 8.825], [6.11, 3.379, 9.327], [3.62, 0.646, 12.296], [6.184, 0.293, 11.998], [9.688, 6.718, 13.804], [6.69, 4.342, 6.736], [7.545, 0.778, 5.111], [4.416, 7.71, 5.84], [2.776, 3.269, 6.115], [7.533, 0.899, 11.373], [5.593, 3.934, 7.878], [2.401, 5.958, 5.557], [9.656, 5.201, 7.387], [9.346, 6.672, 6.776], [8.897, 0.45, 12.078], [8.824, 0.057, 5.84], [1.695, 7.297, 10.794], [9.004, 7.673, 12.664], [0.967, 8.302, 9.742], [1.202, 10.078, 5.933], [2.55, 5.073, 8.013], [4.798, 6.534, 8.157], [8.784, 6.741, 11.264], [2.369, 7.746, 12.208], [6.364, 1.635, 5.868], [6.055, 4.615, 10.398], [6.475, 1.238, 7.451], [8.359, 3.628, 12.424], [3.366, 1.736, 6.222], [7.773, 1.135, 8.434], [0.888, 9.844, 7.523], [3.906, 7.635, 12.761], [8.456, 7.984, 7.101], [6.737, 3.186, 5.623], [1.24, 4.484, 18.215], [7.584, 0.328, 9.82], [1.851, 8.677, 5.339], [4.647, 3.233, 19.803], [4.563, 2.198, 23.463], [1.459, 6.865, 19.023], [7.904, 3.433, 19.771], [0.653, 8.597, 19.78], [2.812, 1.049, 23.887], [3.467, 1.764, 16.886], [8.135, 5.079, 18.55], [2.81, 10.115, 22.36], [6.316, 10.114, 22.358], [9.589, 7.395, 19.556], [4.563, 3.45, 21.881], [7.822, 0.976, 14.579], [6.315, 8.741, 23.828], [9.813, 8.74, 23.839], [8.074, 8.702, 21.876], [9.993, 1.544, 16.247], [2.811, 6.302, 23.888], [6.287, 9.919, 20.29], [4.563, 0.726, 22.072], [9.81, 4.86, 22.364], [8.062, 5.978, 22.068], [6.314, 1.049, 23.886], [4.695, 10.434, 18.363], [7.629, 9.663, 15.207], [4.562, 7.448, 23.46], [2.925, 5.879, 18.148], [1.055, 8.702, 21.876], [8.065, 3.452, 21.879], [9.922, 10.136, 20.112], [4.044, 4.078, 18.023], [8.577, 1.724, 19.051], [1.062, 0.729, 22.071], [2.81, 4.861, 22.366], [4.562, 5.976, 22.073], [1.326, 3.262, 19.762], [6.206, 4.732, 20.196], [6.314, 3.49, 23.834], [6.254, 2.07, 20.275], [8.065, 0.729, 22.068], [2.806, 10.018, 15.98], [6.396, 8.099, 18.525], [1.062, 3.451, 21.884], [2.809, 8.741, 23.828], [6.313, 6.3, 23.886], [8.065, 2.196, 23.461], [6.313, 4.862, 22.363], [6.376, 6.198, 18.61], [4.564, 8.701, 21.876], [2.9, 4.537, 20.261], [2.776, 9.588, 19.993], [6.629, 0.663, 18.774], [5.649, 9.944, 15.586], [9.915, 4.238, 20.153], [2.922, 5.136, 16.016], [8.064, 7.448, 23.459], [4.452, 6.667, 19.318], [9.808, 3.488, 23.838], [9.806, 0.478, 18.004], [2.603, 0.424, 18.372], [1.059, 7.449, 23.46], [3.091, 1.946, 19.722], [9.81, 6.296, 23.888], [9.813, 10.11, 22.361], [9.813, 1.045, 23.889], [1.06, 5.977, 22.072], [4.774, 8.742, 19.603], [4.608, 6.172, 12.52], [3.394, 7.651, 17.206], [10.103, 5.796, 18.565], [2.813, 3.491, 23.839], [1.062, 2.195, 23.466], [8.052, 3.599, 15.9], [10.192, 7.359, 15.385], [4.502, 3.597, 12.701], [9.33, 8.811, 15.806], [4.214, 0.781, 15.131], [7.446, 2.477, 11.707], [8.883, 2.254, 15.137], [2.662, 2.844, 14.816], [3.56, 3.535, 16.352], [6.488, 3.806, 16.576], [7.2, 4.705, 12.926], [2.859, 8.242, 15.699], [10.042, 6.209, 16.642], [5.657, 4.797, 12.101], [1.367, 7.706, 15.038], [6.361, 2.838, 18.063], [6.076, 5.484, 16.803], [5.175, 3.179, 15.543], [7.866, 10.428, 17.32], [0.951, 9.664, 18.016], [9.312, 3.084, 13.619], [2.698, 4.29, 13.433], [3.943, 7.966, 14.334], [0.914, 1.657, 18.602]]}, "structure_after_r2SCAN": {"cell_angstrom": [10.5, 10.5, 29.0], "elements": "O Si Si O O Si Si O O Si O O Si O O O O O Si O O O O O O O O O Si O O Si O O O Si Si O O O Si O O O Si O O Si O O Si Si Si O Si O O O O Si O O Si Si Si O Si Si O O O O Hf Hf O Hf Hf O O O Hf Hf O O O O O O O O O O Hf O O O Hf Hf Hf O O O O O O Hf O Hf O O O O O O O O O Hf Hf Hf O O O Hf O O O Hf O O Hf Hf Hf O O Hf O O Hf O O Hf O Hf O Ge O O Po O Ge O Ge Ge O Ge O Ge O O O O O O O Po O O", "tags": "100010111110100100110000101010101110111100001000010111000110101000100110121112112212122212122221121221112221121211222221211111121211212222111122111111111111111111111111", "positions_angstrom": [[10.28, 10.464, 9.953], [2.773, 7.508, 5.993], [5.548, 6.995, 6.797], [3.584, 1.217, 7.738], [2.467, 1.296, 10.056], [3.217, 6.475, 8.503], [9.828, 5.489, 10.552], [2.016, 2.731, 12.133], [4.56, 10.283, 9.783], [4.802, 10.087, 11.37], [7.588, 2.667, 9.067], [2.497, 7.604, 7.592], [2.274, 1.225, 11.668], [8.548, 8.969, 5.835], [0.393, 4.509, 6.571], [10.199, 8.569, 12.029], [6.854, 7.806, 7.309], [10.115, 5.268, 8.934], [3.889, 1.186, 9.288], [4.842, 8.528, 11.693], [9.142, 8.653, 8.405], [6.147, 5.694, 6.035], [2.276, 0.732, 5.605], [8.913, 0.657, 7.372], [0.779, 5.966, 11.102], [10.33, 0.14, 5.227], [1.05, 0.305, 12.172], [8.212, 4.478, 7.278], [10.244, 10.111, 11.557], [4.796, 1.503, 5.455], [9.392, 4.093, 11.224], [2.027, 4.667, 6.525], [3.016, 6.686, 10.048], [7.89, 8.21, 13.348], [4.942, 2.312, 9.786], [0.05, 9.358, 8.825], [6.098, 3.347, 9.323], [3.622, 0.403, 12.189], [6.181, 0.162, 11.963], [9.834, 6.444, 13.58], [6.69, 4.342, 6.736], [7.545, 0.778, 5.111], [4.416, 7.71, 5.84], [2.776, 3.269, 6.115], [7.541, 0.767, 11.364], [5.593, 3.934, 7.878], [2.401, 5.958, 5.557], [9.656, 5.201, 7.387], [9.346, 6.672, 6.776], [8.872, 0.24, 12.07], [8.824, 0.057, 5.84], [1.679, 7.264, 10.779], [9.074, 7.463, 12.554], [0.976, 8.279, 9.712], [1.202, 10.078, 5.933], [2.55, 5.073, 8.013], [4.798, 6.534, 8.157], [8.779, 6.617, 11.145], [2.413, 7.706, 12.168], [6.364, 1.635, 5.868], [6.1, 4.547, 10.418], [6.475, 1.238, 7.451], [8.449, 3.468, 12.387], [3.366, 1.736, 6.222], [7.773, 1.135, 8.434], [0.888, 9.844, 7.523], [3.985, 7.519, 12.597], [8.456, 7.984, 7.101], [6.737, 3.186, 5.623], [1.526, 3.93, 17.874], [7.59, 0.283, 9.787], [1.851, 8.677, 5.339], [4.932, 2.655, 19.53], [4.846, 1.606, 23.167], [1.721, 6.3, 18.701], [8.188, 2.861, 19.494], [0.912, 8.009, 19.506], [3.095, 0.457, 23.591], [3.782, 1.221, 16.667], [8.408, 4.504, 18.262], [3.093, 9.523, 22.064], [6.599, 9.522, 22.062], [9.85, 6.803, 19.265], [4.846, 2.858, 21.585], [7.931, 0.644, 14.489], [6.598, 8.149, 23.532], [10.096, 8.148, 23.543], [8.357, 8.11, 21.58], [10.243, 1.043, 15.963], [3.094, 5.71, 23.592], [6.58, 9.308, 20.002], [4.846, 0.134, 21.776], [10.094, 4.268, 22.068], [8.346, 5.386, 21.772], [6.597, 0.457, 23.59], [4.956, 9.891, 18.143], [7.859, 9.318, 15.121], [4.846, 6.856, 23.164], [3.229, 5.341, 17.92], [1.338, 8.11, 21.58], [8.348, 2.86, 21.583], [10.191, 9.56, 19.793], [4.279, 3.515, 17.746], [8.851, 1.17, 18.766], [1.345, 0.137, 21.775], [3.093, 4.269, 22.07], [4.845, 5.384, 21.777], [1.607, 2.718, 19.454], [6.478, 4.156, 19.901], [6.598, 2.898, 23.538], [6.535, 1.487, 20.02], [8.348, 0.137, 21.772], [2.967, 9.566, 15.912], [6.649, 7.556, 18.2], [1.345, 2.859, 21.588], [3.092, 8.149, 23.532], [6.596, 5.708, 23.591], [8.348, 1.604, 23.166], [6.596, 4.27, 22.067], [6.695, 5.665, 18.36], [4.847, 8.109, 21.58], [3.172, 3.996, 19.942], [3.04, 8.999, 19.722], [6.884, 0.095, 18.545], [5.891, 9.561, 15.553], [10.208, 3.671, 19.838], [3.313, 4.634, 15.688], [8.348, 6.856, 23.163], [4.752, 6.101, 19.064], [10.092, 2.896, 23.542], [10.103, -0.087, 17.746], [2.873, -0.141, 18.137], [1.342, 6.857, 23.165], [3.354, 1.397, 19.465], [10.093, 5.704, 23.593], [10.096, 9.518, 22.066], [10.096, 0.453, 23.593], [1.344, 5.385, 21.777], [5.038, 8.17, 19.333], [4.658, 6.046, 12.456], [3.713, 7.131, 16.977], [10.362, 5.227, 18.252], [3.096, 2.899, 23.543], [1.345, 1.603, 23.17], [8.337, 3.17, 15.798], [10.406, 6.974, 15.169], [4.603, 3.49, 12.758], [9.691, 8.509, 15.533], [4.414, 0.214, 14.955], [7.492, 2.343, 11.684], [9.112, 1.852, 14.952], [2.847, 2.38, 14.647], [3.853, 2.971, 16.1], [6.718, 3.272, 16.355], [7.308, 4.556, 12.917], [3.034, 7.819, 15.574], [10.162, 5.773, 16.36], [5.736, 4.674, 12.132], [1.649, 7.048, 14.892], [6.584, 2.274, 17.818], [6.277, 4.946, 16.582], [5.456, 2.599, 15.295], [8.155, 9.86, 17.123], [1.223, 9.075, 17.75], [9.452, 2.802, 13.474], [2.776, 4.032, 13.51], [4.093, 7.976, 14.146], [1.194, 1.105, 18.301]]}, "run_times": ["melt and quench of 2 cells with the learned potential PET-MAD, 64 runs (168 atoms): 3,401 to 5,595 s each on 4 vCPUs (AMD EPYC, Intel Xeon).", "r²SCAN relaxation, 128 runs (168 atoms): 415 to 2,333 s each on 16 vCPUs (AMD EPYC, Intel Xeon).", "HSE06 single point, 4 runs (168 atoms): 967 to 1,011 s each on 16 vCPUs (AMD EPYC)."]}